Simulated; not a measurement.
{"formula": "Zn2Ge3O8", "space_group": "P4_332", "property": "surface energy and band edges", "of": {"face": "(2 1 0)", "termination": "O, with half a plane of Zn at 0.22 Å and Ge2O3 at 0.61 Å beneath it as cut"}, "method": {"name": "r²SCAN on a slab, with HSE06 for the band edges that are marked so", "program": "dft", "known_error": "In our tests on ten faces, ionisation energies were on average 0.4 eV off in HSE06 and 0.8 in r²SCAN, and up to 1.1 and 1.7 too low (MgO), and seven faces' affinities 0.3 and 0.4 eV off on average, and up to 0.9 and 1.2; the surface energy is untested."}, "notes": ["The band edges are the crystal's own, and leave out the face's states in the gap.", "The cut isn't flat, but goes round some atoms.", "The cut breaks 7.9 Ge–O (1.82 to 1.98 Å) and 6.6 Zn–O (1.94 to 2.00 Å) bonds per nm², for the two new faces together.", "The slab is bare and stoichiometric. A learned potential (PET-OMat) chose its cut and starting positions, from which r²SCAN relaxed it, with its middle held. A reconstruction may have been missed.", "The remaining notes are on the crystal's structure and ground state.", "The gap in r²SCAN is typically 20 to 30% too narrow, by our tests."], "values": {"surface_energy_J_per_m2": 1.18, "ionisation_energy_eV": 7.72, "electron_affinity_eV": 4.37, "ionisation_energy_hse06_eV": 8.55, "electron_affinity_hse06_eV": 3.97, "gap_at_face_eV": 2.57, "filled_surface_states_above_valence_top_eV": 0.78, "tensile_surface_stress_averaged_over_directions_N_per_m": -0.4, "outer_atoms_move_out_from_slab_middle_A": {"O": 0.01}}, "structure": {"cell": {"a": 8.217}, "sites": [["Zn", "8c", 0.0026, 0.0026, 0.0026], ["Ge", "12d", 0.125, 0.3714, 0.8786], ["O", "8c", 0.3877, 0.3877, 0.3877], ["O", "24e", 0.0986, 0.1394, 0.3959]], "relaxed_in": "r²SCAN", "starting_structure": "a calculated one from the Materials Project", "slab": {"atoms": 260, "thickness_A": 18.4, "surface_cell": {"a": 8.22, "b": 18.37, "gamma": 90.0}}}, "ground_state": {"method": "r²SCAN", "program": "dft", "energy_above_hull_meV_per_atom": 5, "magnetic_order": "none"}, "notes_on_the_results": {"notes": ["Relaxing forms new Zn–O bonds of 2.02 Å in place of severed ones.", "Another cut of this face gives 1.24 J/m²."]}, "run_times": {"this_property": ["The learned potential PET-OMat, first guess at the structure, which DFT may not use (52 atoms): 8 s on 4 vCPUs (Intel Xeon).", "The learned potential PET-OMat, screening and relaxations of candidate slabs, 5 runs: from 8 s (at most 128 atoms) to 4.8 min (at most 128 atoms, 1 face) on 16 vCPUs, summing to 16 min.", "r²SCAN relaxation in a fixed cell, 12 runs (cell with vacuum): from 44 s (104 atoms, 4 k-points, 6 steps) to 3.3 min (156 atoms, 4 k-points, 6 steps) on 16 vCPUs, summing to 20 min.", "r²SCAN single point, 18 runs (cell with vacuum): from 26 s (104 atoms, 4 k-points) to 5.4 min (260 atoms, 6 k-points) on 16 vCPUs (AMD EPYC), summing to 27 min.", "r²SCAN single point, 3 runs (52 atoms): from 26 s (3×3×3 k-mesh) to 73 s (42 k-points) on 4 vCPUs (AMD EPYC), summing to 2.6 min.", "r²SCAN single point with band energies, 6 runs (cell with vacuum): from 2.6 min (156 atoms, 6 k-points, bands at 14 k-points) to 12 min (260 atoms, 6 k-points, bands at 10 k-points) on 16 vCPUs (AMD EPYC), summing to 37 min.", "r²SCAN single point with band energies (52 atoms, 3×3×3 k-mesh, bands at 1 k-point): 26 s on 4 vCPUs (AMD EPYC).", "HSE06 single point with band energies (52 atoms, 3×3×3 k-mesh, bands at 1 k-point): 52 s on 32 vCPUs (AMD EPYC).", "HSE06 single point, 6 runs (cell with vacuum): from 20 min (104 atoms, 4 k-points) to 8.4 h (156 atoms, 2 k-points) on 32 vCPUs, summing to 13 h.", "Together these used 454 vCPU-hours.", "These runs were for 6 cuts of its faces together."]}}